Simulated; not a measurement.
{"formula": "Rb2NaNbS4", "space_group": "P-1", "property": "refractive index and optical absorption", "method": {"name": "r²SCAN+rVV10 by independent particles, moved to HSE06's gap, without excitons, local fields, phonons or spin–orbit coupling", "program": "dft", "known_error": "In our tests on 54 crystals with direct gaps over 1.2 eV, it missed the refractive index measured below the gap by 3% on average, while Abbe numbers were about a quarter too high, and absorption near the edge was often only half the measured."}, "notes": ["The onsets share the error of HSE06's gap. In our tests on 150 semiconductors to which it gave 1 to 4 eV, HSE06 missed the measured gap by 0.3 eV on average, and was up to about 1 eV too narrow in ionic ones.", "Coordinates of k are in the reciprocal axes of the conventional cell.", "The remaining notes are on the crystal's structure and ground state.", "The gap in r²SCAN+rVV10 is typically 20 to 30% too narrow, by our tests."], "values": {"refractive_index_at_long_wavelengths": 2.07, "electronic_permittivity": 4.29, "refractive_index_at_589_nm": 2.19, "refractive_index_at_589_nm_by_polarisation": {"at 22° from a": 2.17, "at 21° from b": 2.19, "at 15° from c": 2.23}, "birefringence_at_long_wavelengths": 0.048, "birefringence_at_589_nm": 0.058, "abbe_number": 11, "onset_of_direct_absorption_at_1_per_μm_eV": 3.38, "onset_above_band_gap_eV": 0.27, "onset_of_direct_absorption_at_10_per_μm_eV": 3.52, "direct_absorption_at_589_nm_per_μm": 0, "efficiency_of_an_ideal_solar_cell_0.5_μm_thick_by_direct_absorption_percent": 1.7}, "structure": {"cell": {"a": 7.058, "b": 7.09, "c": 9.474, "alpha": 92.29, "beta": 93.86, "gamma": 95.78}, "sites": [["Rb", "2i", 0.2037, 0.1332, 0.1526], ["Rb", "2i", 0.2676, 0.7063, 0.5027], ["Na", "2i", 0.272, 0.6215, 0.9716], ["Nb", "2i", 0.2608, 0.2294, 0.7329], ["S", "2i", 0.0004, 0.3343, 0.8299], ["S", "2i", 0.2157, 0.1997, 0.4947], ["S", "2i", 0.3143, 0.9468, 0.8261], ["S", "2i", 0.4884, 0.5449, 0.2136]], "relaxed_in": "r²SCAN+rVV10", "starting_structure": "a guess, made by putting other elements into another crystal's structure, and relaxing or resizing it with learned potentials"}, "ground_state": {"method": "r²SCAN+rVV10", "program": "dft", "energy_above_hull_meV_per_atom": 0, "magnetic_order": "none"}, "notes_on_the_results": {"notes": ["Every transition is moved up by 0.64 eV, which makes the least direct gap 3.34 eV, as in HSE06. The band gap in HSE06 is 3.12 eV, and without phonons nothing is absorbed between the two.", "The transition across r²SCAN+rVV10's least direct gap, at the zone-boundary point k = (0, 0.5, −0.5), is forbidden or nearly so: its Kane energy 2|p|²/m is under 0.01 eV. The first transition at that point whose mean Kane energy is 1 eV or more lies 0.70 eV higher.", "Some polarisation reaches 1 per μm at 3.37 eV, and at 3.47 eV all of them do, a spread of 0.10 eV. The first polarisation lies at 47° from c and the last at 17° from b, 89° apart.", "Up to 10 eV, the mean ε₂, smoothed by 0.1 eV, has 5 peaks, of which the lowest in energy and the most prominent are 4.8 at 4.0 eV, 6.4 at 4.9 eV, 4.5 at 6.6 eV and 3.3 at 9.5 eV.", "Sunlight (AM1.5G) offers 1.3 mA/cm² above the band gap of 3.12 eV, of which a film 500 nm thick on a mirror, with no reflection at its front, absorbs 0.6 by direct transitions. With only the radiative loss of a perfect absorber with that gap, a film's efficiency would be 1.7%."]}, "run_times": {"this_property": ["HSE06 single point with band energies (16 atoms, 24 k-points, bands at 5 k-points): 13 s on 32 vCPUs (AMD EPYC).", "r²SCAN+rVV10 single point with independent-particle optics (16 atoms, 36 k-points, 18-point k-mesh for the optics, 157 bands, k·p interpolation between the k-points): 23 s on 16 vCPUs (AMD EPYC).", "r²SCAN+rVV10 single point with independent-particle optics (16 atoms, 36 k-points, 1 k-point for the optics, 45 empty bands): 19 s on 16 vCPUs (AMD EPYC).", "Together these used 18 vCPU-minutes."]}}